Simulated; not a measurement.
{"film": "amorphous In–Ga–Zn oxide (In:Ga:Zn = 2:2:1)", "defect": "an added H₂ molecule", "series": "H₂ molecules in amorphous In–Ga–Zn oxide (In:Ga:Zn = 2:2:1), from site to site", "method": "Plane-wave PAW DFT in our DFT code, at the one k-point (¼, ¼, ¼) and at the film's own fixed lattice. r²SCAN found the structures, with the middle of a smooth cutoff at 330 eV in the searches and then at 540 eV. HSE06, DD-PBE0 and HISS are single points at those structures, at 510 eV. DD-PBE0 has 1/ε∞ = 0.278 of exact exchange, by the film's calculated ε∞, and HISS is a double range-separated hybrid. An even number of electrons was relaxed without spin, and then tested for a lower magnetic state in r²SCAN, but in the hybrids only at saddles with a narrow gap. \"HSE06, relaxed\" is no single point, but has each structure converged again in HSE06. At each charge DFT relaxed starting structures about the site, and for a full shell that stayed there a learned potential proposed more. The lowest form at the site was taken, which needn't be the lowest in the cell. Where hops were searched, it then settled, step by step, into any lower minimum that it reaches with its electrons kept, either over less than 0.2 eV or, if that minimum is no hop away, by a way no higher than its lowest hop. Values are for the settled form unless they say otherwise. Only intact H₂ was searched, and a split pair may lie lower. Its turning is treated as a harmonic vibration, which is crude in a wide void. A formation energy has the Fermi level at the conduction edge, counts O from ½O₂ and H from ½H₂ at rest, and has Kumagai and Oba's correction for a charge's images. A level (q/q′) is the Fermi level at which those charges tie. Levels are counted from the same method's conduction edge in the perfect cell, with its atoms at rest, so a negative one is in the gap and a positive one in the band. That edge is at Γ, from a 2×2×2 mesh. Electrons that spread over more than a quarter of the atoms are the band's, and give no value. Atoms' shares and charges, lengths and harmonic wavenumbers are r²SCAN's. A free energy adds the ideal gas and three modes for each atom that comes or goes, and no other change in the film's vibrations or edges. To see whether the glass itself had relaxed, each full shell's form was undone, with any missing O put back in the best of up to 25 holes. A form one hop away wasn't, and may include such a gain. It's the end of one of the lowest few hops, and others may end lower. In, Ga and Zn count as bonded to O within 2.65, 2.35 and 2.5 Å, and to H within 2.45, 2.2 and 2.25. A bond to O is broken or made if it passes that by 0.15 Å on both sides. Coordinates are in Å from the O, the vacant site, the H or the middle of two H.", "film's_making": "The film is modelled by 8 cubic, periodic and stoichiometric cells of 168 atoms, with no surface and no hydrogen of their own. A learned potential cooled each from a melt, at 10 K/ps from 1,900 to 700 K, at no pressure. r²SCAN relaxed the cells to zero pressure, though a cube keeps a shear stress of about 1 GPa, and aged them: it put a vacancy (neutral, and +2) or a proton at each O, or a hydride beside each metal atom, relaxed, undid that and relaxed again, and kept any form that was over 0.04 eV lower with no O–O or metal–metal bond. A wider search can still find lower ones. A sputtered or ALD film isn't made so, and its structure may differ.", "known_errors": "At 34 sites r²SCAN's search was repeated with twice the effort and another seed. Of their 60 forms, 49 kept their energy within 0.05 eV. Seven came out lower, by up to 0.4 eV (about 30% of r²SCAN's gap), and four higher, by up to 0.75. Forms in five compositions were relaxed again in cells eight times as large, in r²SCAN at the lower cutoff and with no new search. Some bare vacancies then gave their electrons to the band, and fell by 0.4 to 1.5 eV (30% of r²SCAN's gap or more), so the small cell can hold forms that a film wouldn't. They were all three neutral ones whose filled level lay within 0.3 eV of the conduction edge, three of 13 from there to 0.7, and seven of nine at +1 within 0.6, but none of 13 deeper forms. With electrons kept at the defect, 39 levels moved by 0.05 eV (root mean square; 4% of that gap), and 81 formation energies by 0.06, but 20 others, in which more than five atoms move over 0.5 Å, by 0.18 (15%). At the same structures, 16 r²SCAN levels differed in VASP by 0.04 eV, and 40 formation energies by 0.07 (root mean squares; 3 and 5% of the gap). From each method's conduction edge, 29 levels lay on average 0.57 eV higher in r²SCAN than in the RPA with G₀W₀'s edge, and 0.40 higher in HSE06 (19 and 14% of G₀W₀'s gap). DD-PBE0's and HISS's differed from the RPA's by 2 and 5% of it (root mean squares), though their gaps are 17% wider.", "lab_check": "We found no measured energy of H₂ in such a film, so that is unchecked. In crystalline ZnO, r²SCAN's harmonic H–H stretch was 1.4% under the one that measured lines imply.", "cell": {"atoms": "In28 Ga28 Zn14 O98", "side_Å": 13.03, "film's_density_g/cm³": 5.88}, "site": "cell 6, site 114, an O that was chosen beside its cell's widest void, but its defect then led to a lower form of the cell, in which it needn't be a typical one", "cell's_gap_eV": {"r²SCAN": 1.58, "HSE06": 2.66, "DD-PBE0": 3.62, "HISS": 3.57, "HSE06, relaxed": 2.72}, "charges": [{"charge": "0", "starting_structures": "33, of which 12 went to another place or bonding", "hydrogen_is": "H₂", "hydrogen": [{"nearest_O_Å": 2.793, "other_H_Å": 0.752, "Bader_charge_e": -0.05}, {"nearest_O_Å": 2.571, "other_H_Å": 0.752, "Bader_charge_e": 0.04}], "from_the_chosen_site_Å": 3.91, "film's_change": {"furthest_move": "Zn by 0.75 Å", "move_over_0.5_Å": "1 Zn", "bonds_broken": "1 In–O and 1 Zn–O", "bonds_made": "1 Ga–O and 1 Zn–O"}, "atoms_within_3.5_Å_xyz": "H -0.28 -0.05 -0.24; H 0.28 0.05 0.24; In 1.15 -2.01 -1.23; O -1.12 0.64 2.33; O 2.17 1.64 0.97; Zn -1.42 -1.27 2.25; Zn 0.15 0.62 -2.92; Zn -0.80 2.37 1.64; O 2.69 -0.53 -1.36; O -0.07 -1.31 -2.81; O 1.50 1.79 -2.03; O -1.74 1.09 -2.35; Ga 2.79 1.32 -0.76; O 1.65 -2.73 0.61; O -3.10 -0.98 -0.78; O -0.63 -3.23 -0.91", "H's_wavenumbers_cm⁻¹": [4246, 536, 444, 321, 245, 223], "formation_energy_eV": {"r²SCAN": -0.02, "HSE06": 0.08, "DD-PBE0": 0.05, "HISS": -0.03, "HSE06, relaxed": 0.09}, "a_lower_form_one_hop_away": {"hop": "from H₂ to one H on metal and a hydroxyl", "barrier_in_r²SCAN_eV": 0.47, "formation_energy_eV": {"r²SCAN": -0.23, "HSE06": -0.09, "DD-PBE0": -0.1, "HISS": -0.05}}, "to_add_for_a_free_energy_eV": {"for its H, against 0.05 bar of H₂": {"100 °C": 0.56, "250 °C": 0.75, "400 °C": 0.94}}}], "notes": ["Adding this defect and undoing it lowered the cell by 0.79 eV in r²SCAN, so the search began again from the lower cell, in which the chosen O may have moved, and all values are counted from that."], "note_on_the_runs": "A run of rough relaxations has up to four, with the time of all and the steps of the longest.", "run_times": ["rough r²SCAN relaxations of a search, in our DFT code, 35 runs (168 to 170 atoms): 37 to 549 s each on 8 vCPUs (AMD EPYC).", "relaxations with a learned potential, and not DFT, 4 runs (170 atoms): 7 to 8 s each on one shared H100.", "r²SCAN relaxation and single point, in our DFT code, 7 runs (168 to 170 atoms): 178 to 688 s each on 8 vCPUs (AMD EPYC, Intel Xeon).", "rough r²SCAN relaxations of a search, in our DFT code, 12 runs (168 to 170 atoms): 66 to 935 s each on 4 vCPUs (AMD EPYC).", "single points in HSE06, DD-PBE0, HISS, with the search for lower states, in our DFT code, 2 runs (168 to 170 atoms): 44 to 62 s each on one H100.", "HSE06 relaxation and single point, in our DFT code (170 atoms): 28 s on one H100.", "r²SCAN force constants by finite differences, in our DFT code (170 atoms): 911 s on 8 vCPUs (Intel Xeon).", "the molecule H₂ in each method, in our DFT code (2 atoms): 50 s on one H200.", "HSE06 relaxation and single point, in our DFT code (168 atoms): 399 s on 16 vCPUs (AMD EPYC).", "single points in r²SCAN, HSE06, DD-PBE0, HISS, with the search for lower states, in our DFT code (168 atoms): 133 s on one H100.", "single points in HSE06, with the search for lower states, in our DFT code (168 atoms): 38 s on one H100."]}